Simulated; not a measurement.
{"formula": "MnCo3C", "space_group": "Pm-3m", "property": "electric field gradients and quadrupole couplings", "method": {"name": "r²SCAN", "program": "dft", "known_error": "In our tests on 74 crystals, none a known magnet or with a U, 83 quadrupole couplings lay typically 10% from the measured ones, but small ones can be far off, and in four salts with nearly degenerate d orbitals Fe's Mössbauer splittings were mostly 1.6 to 3 times too large."}, "notes": ["The gradients are for atoms at rest. Vzz is the tensor's principal value of largest size. A coupling is the size of eQVzz/h, for the isotope's tabulated quadrupole moment Q (Stone, IAEA, INDC(NDS)-0833, 2021).", "The gradients are those of the magnetic state, whose order, uneven filling of the orbitals or slight distortion can give a site a gradient or an asymmetry that the structure's symmetry forbids. Where it makes a site's atoms differ, the largest is given. An NQR line leaves out the hyperfine field of that order, which would split it.", "The remaining notes are on the crystal's structure and ground state.", "r²SCAN puts the magnetic metals Cr, Fe and Co too low in energy beside many of their compounds, so one that has been made can seem unstable, most of all where that element is among its competing phases.", "A non-collinear magnetic order, of which none was calculated, may be lower.", "r²SCAN can give a metal moments that are too large, or that the real one lacks, and can choose the wrong order."], "values": {"sites": {"Mn": {"Vzz_1e21_V_per_m2": 0.0}, "Co": {"Vzz_1e21_V_per_m2": -2.26, "asymmetry": 0.0, "Vzz_axis": "along ⟨100⟩ (towards a neighbouring C)", "isotope": "59Co", "quadrupole_coupling_size_MHz": 22.9, "highest_NQR_line_MHz": 4.91}, "C": {"Vzz_1e21_V_per_m2": 0.0}}}, "structure": {"cell": {"a": 3.749}, "sites": [["Mn", "1a", 0, 0, 0], ["Co", "3c", 0, 0.5, 0.5], ["C", "1b", 0.5, 0.5, 0.5]], "relaxed_in": "r²SCAN", "starting_structure": "a calculated one from the Alexandria database"}, "ground_state": {"method": "r²SCAN", "program": "dft", "energy_above_hull_meV_per_atom": 116, "magnetic_order": "ferromagnetic"}, "notes_on_the_results": {"notes": ["Among the atoms of Co, Vzz lies along 3 different directions.", "By Löwdin's projections, Co's d orbitals hold 7.80 electrons, and dxy + dx²−y² − (dxz + dyz)/2 − dz² is +0.29, with z along the axis of Vzz. These counts move charge from anions to cations, so they compare only between sites with like neighbours, and to about 0.03 electron. A positive imbalance makes Vzz more positive, but uneven p orbitals, which aren't counted, often outweigh it."]}, "run_times": {"this_property": ["r²SCAN single point with electric field gradients, 2 runs (5 atoms, spin-polarised): 36 s (3,456 k-points) and 72 s (8,788 k-points) on 4 vCPUs (AMD EPYC).", "r²SCAN single point (5 atoms, 13×13×13 k-mesh, spin-polarised): 28 s on 4 vCPUs (Intel Xeon).", "Together these used 9.1 vCPU-minutes."]}}